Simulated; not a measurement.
{"formula": "BaV2TeO8", "space_group": "C2/m", "property": "effective masses", "method": {"name": "r²SCAN without spin–orbit coupling or phonons, as the bare bands' conductivity masses, averaged over each edge's carriers at 300 K", "program": "The DFT code and BoltzTraP2 26.3.1", "known_error": "We have no test on bands as narrow as its holes', whose masses depend strongly on the functional, and whose real carriers often hop as small polarons, while in our tests the electrons' masses of 12 semiconductors were 8% off HSE06's."}, "notes": ["A carrier's mass is the harmonic mean over directions.", "The distance to the next band is the least at one k-point, among the states within 0.1 eV of the edge.", "Spin–orbit coupling on its heavy atoms can change the masses markedly.", "Coordinates of k are in the reciprocal axes of the conventional cell.", "The remaining notes are on the crystal's structure and ground state.", "The gap in r²SCAN is typically 20 to 30% too narrow, by our tests."], "caution": "The crystal's structure or ground state is in some doubt; see the notes after the results.", "structure": {"cell": {"a": 8.724, "b": 5.764, "c": 7.901, "beta": 93.76}, "sites": [["Ba", "2a", 0, 0, 0], ["V", "4i", 0.3766, 0, 0.7177], ["Te", "2c", 0, 0, 0.5], ["O", "4i", 0.2395, 0, 0.553], ["O", "4i", 0.3037, 0, 0.9058], ["O", "8j", 0.0133, 0.2479, 0.2973]], "relaxed_in": "r²SCAN", "starting_structure": "a calculated one from the Alexandria database"}, "values": {"electron_mass_mₑ": 1.2, "electron_masses_by_direction_mₑ": {"along b": 0.67, "at 4° from a": 1.1, "at 4° from the normal to the ab plane": 5.5}, "electron_density_of_states_mass_mₑ": 1.4, "effective_density_of_conduction_states_at_300_K_per_cm3": 4.4e+19, "conduction_bottom_at": "zone-boundary point k = (1, 0, 0)", "distance_to_the_next_conduction_band_eV": 0.4, "hole_mass_mₑ": 3.1, "hole_masses_by_direction_mₑ": {"along b": 2.3, "along [101]": 2.6, "at 6° from [10−1]": 7.1}, "hole_density_of_states_mass_mₑ": 3.2, "effective_density_of_valence_states_at_300_K_per_cm3": 1.4e+20, "valence_top_at": "Γ", "distance_to_the_next_valence_band_eV": 1.6}, "ground_state": {"method": "r²SCAN", "program": "dft", "energy_above_hull_meV_per_atom": 63, "magnetic_order": "none"}, "notes_on_the_results": {"notes": ["The remaining notes are on the crystal's structure and ground state.", "Another structure of this formula, a measured one (COD 2014795) in space group P2_1/c, lies 60 meV per atom below the crystal."]}, "run_times": {"this_property": ["r²SCAN single point with band energies (12 atoms, 48 k-points, bands at 82 k-points): 15 s on 4 vCPUs (AMD EPYC).", "r²SCAN single point with band energies, 4 runs (12 atoms, 48 k-points): from 9 s (bands at 256 k-points) to 18 s (bands at 320 k-points) on 16 vCPUs (AMD EPYC), summing to 61 s.", "BoltzTraP2, band interpolation and Boltzmann transport (12 atoms, 3 bands, 599 irreducible k-points): 4 s on 4 vCPUs (AMD EPYC).", "Together these used 18 vCPU-minutes."]}}